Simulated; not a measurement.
{"formula": "Ba5Ti2N6", "space_group": "P-1", "property": "band gap", "method": {"name": "HSE06, without phonons or spin–orbit coupling, but for the values that name the coupling", "program": "dft", "known_error": "In our tests on 150 semiconductors to which it gave 1 to 4 eV, HSE06 missed the measured gap by 0.3 eV on average, and was up to about 1 eV too narrow in ionic ones."}, "notes": ["Coordinates of k are in the reciprocal axes of the conventional cell."], "values": {"band_gap_eV": 2.42, "gap_type": "indirect", "valence_top_at": "zone-boundary point k = (0, 0, 0.5)", "conduction_bottom_at": "zone-boundary point k = (0.5, 0, 0)", "least_direct_gap_eV": 2.49, "least_direct_gap_at": "zone-boundary point k = (0.5, 0, 0)", "band_gap_with_spin_orbit_eV": 2.42}, "structure": {"cell": {"a": 6.546, "b": 9.455, "c": 9.835, "alpha": 106.36, "beta": 101.71, "gamma": 108.93}, "sites": [["Ba", "2i", 0.0369, 0.224, 0.047], ["Ba", "2i", 0.1588, 0.3626, 0.446], ["Ba", "2i", 0.1934, 0.4834, 0.8593], ["Ba", "2i", 0.2071, 0.9464, 0.3973], ["Ba", "2i", 0.4248, 0.0906, 0.8753], ["Ti", "2i", 0.4452, 0.6529, 0.3081], ["Ti", "2i", 0.469, 0.7426, 0.7081], ["N", "2i", 0.2331, 0.7453, 0.795], ["N", "2i", 0.2432, 0.6623, 0.1491], ["N", "2i", 0.2548, 0.1986, 0.6659], ["N", "2i", 0.2632, 0.0665, 0.1767], ["N", "2i", 0.3746, 0.7175, 0.4964], ["N", "2i", 0.4557, 0.4369, 0.2734]], "relaxed_in": "r²SCAN", "starting_structure": "a calculated one from the Materials Project"}, "ground_state": {"method": "r²SCAN", "program": "dft", "energy_above_hull_meV_per_atom": 0, "band_gap_eV": 1.82, "magnetic_order": "none"}, "notes_on_the_results": {"notes": ["Spin–orbit coupling doesn't change the gap in r²SCAN on this structure, and so is taken not to change HSE06's."]}, "run_times": {"this_property": ["HSE06 single point with band energies (26 atoms, 24 k-points, bands at 2 k-points): 29 s on 32 vCPUs (AMD EPYC).", "r²SCAN+SOC single point with band energies (26 atoms, 24 k-points, with a search for the band edges over many further k-points): 41 s on 16 vCPUs (AMD EPYC).", "Together these used 26 vCPU-minutes.", "Of these, the runs added for a study of the band edges with spin–orbit coupling (methods run: r²SCAN+SOC) used 11 vCPU-minutes.", "A calculation may also rest on runs that weren't added for it."]}}